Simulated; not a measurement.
{"formula": "GaPO4", "space_group": "P3_121", "property": "point defect", "of": {"defect": "S on O's site", "site": ["O", "6c", 0.1343, 0.7259, 0.7951]}, "method": {"name": "HSE06 supercell at one k-point, with the atoms held where r²SCAN left them after a search in PBEsol, and corrected for its size", "program": "VASP 6.6.1, with our DFT code for the band gap and the permittivities, and pydefect 0.10.1 for the correction", "known_error": "This sort of defect wasn't checked systematically, but donors' levels deeper than 0.1 eV were 0.3 eV from measured ones on average, and anion vacancies' 0.5 eV."}, "notes": ["An electron that might trap itself beside it wasn't sought. Only the nearest neighbours are listed, so longer bonds may be left out.", "The remaining notes are on the crystal's structure and ground state.", "The gap in r²SCAN is typically 20 to 30% too narrow, by our tests."], "caution": "Some of these results are doubtful; see the notes after them.", "structure": {"cell": {"a": 4.904, "c": 11.082}, "sites": [["Ga", "3a", 0.4561, 0, "1/3"], ["P", "3b", 0.4559, 0, "5/6"], ["O", "6c", 0.0886, 0.6808, 0.2746], ["O", "6c", 0.1343, 0.7259, 0.7951]], "relaxed_in": "r²SCAN", "starting_structure": "a measured one from the Crystallography Open Database"}, "values": {"host_band_gap_eV": 6.68, "stable_charges": [2, 1, 0], "transition_levels": [{"charges": "+2/+1", "above_valence_band_eV": 0.77, "below_conduction_band_eV": 5.91}, {"charges": "+1/0", "above_valence_band_eV": 1.52, "below_conduction_band_eV": 5.16}]}, "ground_state": {"method": "r²SCAN", "program": "our DFT code", "energy_above_hull_meV_per_atom": 0, "magnetic_order": "none"}, "notes_on_the_results": {"notes": ["Charges from +2 to −2 were calculated, in a supercell of 72 atoms whose images lie 9.8 Å apart. There, at one mean-value k-point, away from Γ, VASP relaxed 17 defect structures with PBEsol, and then, with r²SCAN, the best at each charge that the defect held. A relaxation stops, often at its first step in the second functional, once it is predicted to gain under 4 meV more in the first or 8 meV in the second, and that gain is counted. One that runs out of steps may have up to 50 meV left. The size correction (after Kumagai and Oba) uses a static permittivity of 5.5 to 5.6 by axis. Of two sites it is on the one that is lowest at a charge of 0, by 0.09 eV in PBEsol. Its other charges were started only there, and on another site its levels may differ.", "VASP then ran HSE06 on three of the defect's structures and on the perfect cell, with the atoms held. Those are the states that were stable in r²SCAN or might become so, and the hybrid hasn't tested any other charge. The valence-band top is the perfect cell's highest level, moved by r²SCAN's step from its k-point to the true top, and the gap of 6.7 eV is HSE06's by our DFT code.", "As the Fermi level rises through the gap, the defect's charge goes from +2 to +1, then 0. (+2/+1) lies 0.77 eV above the valence-band top and 5.91 eV below the conduction-band bottom. (+1/0) lies 1.52 eV above the valence-band top and 5.16 eV below the conduction-band bottom. No negative state was found to be stable in the gap.", "Counting from the valence-band top, the study from r²SCAN's energies, in the same gap, has (+2/+1) at 0.55 eV; (+1/0) at 1.64 eV.", "At a charge of 0, it has 1 P at 2.01 Å and 1 Ga at 2.20 Å, where O had 1 P at 1.53 Å and 1 Ga at 1.83 Å, and lies 0.6 Å off the site. At a charge of +1, with one unpaired electron and 76% of the atoms' spin on one S, it has 1 P at 2.10 Å and 1 Ga at 2.34 Å, where O had 1 P at 1.53 Å and 1 Ga at 1.83 Å, and lies 0.6 Å off the site. At a charge of +2, it has 1 O at 1.73 Å, where O had 1 P at 1.53 Å and 1 Ga at 1.83 Å (of which 1 Ga is now 2.51 Å away and 1 P is now 2.18 Å away), and lies 1.1 Å off the site, and one O atom has moved 0.9 Å towards the defect's site.", "In the study in r²SCAN, the last hole at a charge of +2 is bound hardly more deeply, if at all, than one that traps itself in the perfect crystal, which gains 0.93 eV with its self-interaction avoided. So it may belong or pass to the host, and that charge may not be stable. HSE06 often makes so wide a gap too narrow, by a few tenths of an eV or, in the widest, by over 2 eV, so levels may lie further from one edge or both than is given, and one just inside the true gap may be missed."]}, "run_times": {"this_property": ["Our DFT code, r²SCAN single point (18 atoms, 50 k-points): 16 s on 4 vCPUs (Intel Xeon).", "Our DFT code, HSE06 single point with band energies (18 atoms, 36 k-points, bands at 1 k-point): 44 s on 16 vCPUs (AMD EPYC).", "Our DFT code, r²SCAN single point with band energies (18 atoms, 108 k-points, bands at 4 k-points): 16 s on 4 vCPUs (AMD EPYC).", "Our DFT code, r²SCAN DFPT Γ-point phonons, permittivity and Born charges with their ground state (18 atoms, 50 k-points, further k-points of its own for the field's response): 2.3 min on 4 vCPUs (Intel Xeon Platinum 8259CL).", "pydefect, finite-size charge corrections, 17 runs: 2 to 3 s each on 4 vCPUs, summing to 41 s.", "Its runs, timed or not, include those on the perfect crystal, and the semilocal search for the defect's structures."]}}